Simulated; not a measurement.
{"formula": "CaMn2P2", "space_group": "P-3m1", "property": "infrared spectrum", "method": {"name": "r²SCAN, from the harmonic vibrations at Γ and the Born charges, with those charges from Berry phases, and with the electronic permittivity in PBEsol+U (U = 3.9 eV on Mn)", "program": "dft", "known_error": "In our tests of r²SCAN on 200 measured infrared and Raman lines of 41 crystals, half of the frequencies were within 1.6% and nine in ten within 7%, soft ones worst, but no intensity was compared with a measurement; none of those tests was on a magnet."}, "notes": ["By symmetry, the optical modes are 2A1g + 2Eg, seen in Raman spectra alone; and 2A2u + 2Eu, seen in infrared spectra alone.", "Only a few kinds of bond are examined in naming a mode's motion, so it may also stretch others.", "The magnetic order has less symmetry than the atoms, and the modes are averaged over its domains, so any splitting that it causes is left out.", "The lines are at their harmonic, transverse frequencies. Stability away from Γ wasn't calculated. Intensities are areas, averaged over directions and for a mole of the formula as it's written. A relative one has the largest as 100, and is null where symmetry forbids the line. Brackets give the direction of the field that is absorbed. Only the main shares of the kinetic energy are given.", "The remaining notes are on the crystal's structure and ground state.", "r²SCAN can choose the wrong magnetic order, or give one to a crystal that really has none."], "caution": "Some of these results are doubtful; see the notes after them.", "structure": {"cell": {"a": 4.05, "c": 6.836}, "sites": [["Ca", "1a", 0, 0, 0], ["Mn", "2d", "1/3", "2/3", 0.3737], ["P", "2d", "1/3", "2/3", 0.734]], "relaxed_in": "r²SCAN", "starting_structure": "a calculated one from the Materials Project"}, "values": {"infrared_active_lines": 4, "strongest_line_cm-1": 303, "its_intensity_km_per_mol": 1037, "total_intensity_km_per_mol": 1919, "highest_polar_longitudinal_frequency_cm-1": 346, "lines": [{"frequency_cm-1": 134, "symmetry": "Eg", "relative_intensity": null, "raman_active": true, "kinetic_energy": "Mn 71%, P 29%"}, {"frequency_cm-1": 164, "symmetry": "Eu (⊥ c)", "relative_intensity": 12, "raman_active": false, "kinetic_energy": "Ca 78%, Mn 21%"}, {"frequency_cm-1": 193, "symmetry": "A1g", "relative_intensity": null, "raman_active": true, "kinetic_energy": "Mn 95%"}, {"frequency_cm-1": 225, "symmetry": "A2u (∥ c)", "relative_intensity": 29, "raman_active": false, "kinetic_energy": "Ca 81%, Mn 16%"}, {"frequency_cm-1": 287, "symmetry": "A1g", "relative_intensity": null, "raman_active": true, "kinetic_energy": "P 95%", "motion": "stretches Mn–P"}, {"frequency_cm-1": 290, "symmetry": "A2u (∥ c)", "relative_intensity": 44, "raman_active": false, "kinetic_energy": "P 67%, Mn 33%", "motion": "stretches Mn–P"}, {"frequency_cm-1": 295, "symmetry": "Eg", "relative_intensity": null, "raman_active": true, "kinetic_energy": "P 71%, Mn 29%", "motion": "stretches Mn–P"}, {"frequency_cm-1": 303, "symmetry": "Eu (⊥ c)", "relative_intensity": 100, "raman_active": false, "kinetic_energy": "P 70%, Mn 27%", "motion": "stretches Mn–P"}]}, "ground_state": {"method": "r²SCAN", "program": "dft", "energy_above_hull_meV_per_atom": 0, "magnetic_order": "antiferromagnetic"}, "notes_on_the_results": {"notes": ["HSE06 gave no electronic permittivity. The response to a field didn't converge with the k-points of our usual mesh, and no finer one was run. So PBEsol stood in for HSE06, with a U of 3.9 eV on Mn. In our tests PBEsol+U's value was 8 to 34% above HSE06's in seven magnets, and 81% in one with a narrow gap, so it doesn't compare well with another crystal's in HSE06.", "The Born charges, as means over directions and each element's atoms, are 2.64 for Ca, 1.22 for Mn and −2.54 for P. A line's dipole needn't follow from the mean Born charges, since their principal values run from 2.22 to 3.48 for Ca.", "The remaining notes are on the crystal's structure and ground state.", "In its magnetic order, a distortion strains the crystal by up to 0.3% and shifts atoms by up to 0.03 Å, which is averaged out in the structure that is given.", "Without a U, the gap in r²SCAN of a compound with moments on an open d shell can be several times too narrow."]}, "run_times": {"this_property": ["r²SCAN finite-difference Γ-point phonons with their ground state (20 atoms, 72 k-points, spin-polarised): 19 min on 16 vCPUs (AMD EPYC).", "r²SCAN single point with Berry-phase polarisation, 16 runs (20 atoms, 150 k-points, spin-polarised): 1.8 to 5.1 min each on 16 vCPUs (AMD EPYC), summing to 71 min.", "HSE06 single point (20 atoms, 24 k-points, spin-polarised): 43 s on 16 vCPUs (AMD EPYC).", "HSE06 DFPT permittivity and Born charges with their ground state (20 atoms, 24 k-points, spin-polarised): 39 min on 32 vCPUs (AMD EPYC).", "PBEsol+U single point (20 atoms, 30 k-points, spin-polarised): 15 s on 4 vCPUs (AMD EPYC).", "PBEsol+U single point (20 atoms, 96 k-points, spin-polarised): 11 s on 16 vCPUs (AMD EPYC).", "PBEsol+U single point with band energies, 2 runs (20 atoms, 96 k-points, spin-polarised): 14 s (bands at 5 k-points) and 29 s (bands at 65 k-points) on 16 vCPUs (AMD EPYC).", "PBEsol+U DFPT permittivity and Born charges with their ground state (20 atoms, 72 k-points, 768-point k-mesh for the field's response in a reduced basis, spin-polarised): 12 min on 32 vCPUs (Intel Xeon).", "Together these used 52 vCPU-hours."]}}